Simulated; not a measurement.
{"formula": "C16H8F4N2S2", "space_group": "P2_1/c", "property": "point defect", "of": {"defect": "N vacancy"}, "method": {"name": "DD-RSH-CAM supercell at one k-point, with the atoms held where r²SCAN+rVV10 left them after a search in PBEsol, and corrected for its size", "program": "VASP 6.6.1, with our DFT code for the band gap and the permittivities, and pydefect 0.10.1 for the correction", "known_error": "Seven anion vacancies' levels were 0.2 eV from measured ones on average."}, "notes": ["Charges from +3 to −1 were calculated, in a supercell of 128 atoms whose images lie 9.3 Å apart. There, at one mean-value k-point, away from Γ, VASP relaxed 14 defect structures with PBEsol, and then, with r²SCAN+rVV10, the best at each charge that the defect held. A relaxation stops, often at its first step in the second functional, once it is predicted to gain under 4 meV more in the first or 8 meV in the second, and that gain is counted. One that runs out of steps may have up to 50 meV left. The size correction (after Kumagai and Oba) uses a static permittivity of 3.2 to 3.7 by axis.", "Only the nearest neighbours are listed, so longer bonds may be left out.", "In our tests on seven alkali halides, DD-RSH-CAM's gap was within 0.45 eV of the measured one in five, and 0.8 and 1.3 eV too wide in the two fluorides. So this gap may be too wide, and levels may lie nearer one edge or both than is given.", "The remaining notes are on the crystal's structure and ground state.", "In a crystal of molecules, the gap in r²SCAN+rVV10 was typically 35 to 45% narrower than by G₀W₀ in our tests."], "caution": "Some of these results are doubtful; see the notes after them.", "values": {"host_band_gap_eV": 5.31, "stable_charges": [1, 0, -1], "transition_levels": [{"charges": "+1/0", "above_valence_band_eV": 0.66, "below_conduction_band_eV": 4.64}, {"charges": "0/-1", "above_valence_band_eV": 3.7, "below_conduction_band_eV": 1.61}]}, "structure": {"cell": {"a": 5.6, "b": 7.469, "c": 16.938, "beta": 92.32}, "sites": [["C", "4e", 0.0177, 0.0283, 0.3448], ["C", "4e", 0.0308, 0.0474, 0.7287], ["C", "4e", 0.1619, 0.6306, 0.1224], ["C", "4e", 0.2504, 0.0145, 0.7674], ["C", "4e", 0.3259, 0.6333, 0.5126], ["C", "4e", 0.3352, 0.0234, 0.057], ["C", "4e", 0.4118, 0.5953, 0.2305], ["C", "4e", 0.495, 0.6538, 0.4552], ["H", "4e", 0.1026, 0.6293, 0.7442], ["H", "4e", 0.1883, 0.01, 0.3761], ["H", "4e", 0.2959, 0.0734, 0.8245], ["H", "4e", 0.4173, 0.1289, 0.2407], ["N", "4e", 0.3707, 0.6665, 0.1586], ["S", "4e", 0.1014, 0.7069, 0.0242], ["F", "4e", 0.1747, 0.0522, 0.1117], ["F", "4e", 0.5, 0.6978, 0.9114]], "relaxed_in": "r²SCAN+rVV10", "starting_structure": "a measured one from the Crystallography Open Database"}, "ground_state": {"method": "r²SCAN+rVV10", "program": "our DFT code", "energy_above_hull_meV_per_atom": 362, "magnetic_order": "none"}, "notes_on_the_results": {"notes": ["VASP then ran DD-RSH-CAM on three of the defect's structures and on the perfect cell, with the atoms held. Those are the states that were stable in r²SCAN or might become so, and the hybrid hasn't tested any other charge. The valence-band top is the perfect cell's highest level, moved by r²SCAN's step from its k-point to the true top, and the gap of 5.3 eV is DD-RSH-CAM's by our DFT code. DD-RSH-CAM's share of exact exchange falls from 100% at short range to 33% at long range, which is the inverse of the crystal's electronic permittivity, and is half way between at 0.4 Å.", "As the Fermi level rises through the gap, the defect's charge goes from +1 to 0, then −1. (+1/0) lies 0.66 eV above the valence-band top and 4.64 eV below the conduction-band bottom. (0/−1) lies 3.70 eV above the valence-band top and 1.61 eV below the conduction-band bottom.", "Counting from the valence-band top, the study from r²SCAN+rVV10's energies, in HSE06's gap of 3.8 eV, has (+1/0) at 0.10 eV; (0/−1) at 2.73 eV. That puts (+1/0) 3.71 eV and (0/−1) 1.07 eV below HSE06's conduction-band bottom.", "At a charge of +1, one H atom nearby moves 1.8 Å, into the empty site, and then has 1 C at 1.08 Å, while one other H atom moves 1.2 Å towards the site, and two C have formed a bond of 1.46 Å. At a charge of 0, with one unpaired electron and 70% of the atoms' spin on three C, one H atom nearby moves 1.9 Å, into the empty site, and then has 1 C at 1.08 Å, while one other H atom moves 1.4 Å towards the site, and two C have formed a bond of 1.43 Å. At a charge of −1, one H atom nearby moves 1.4 Å towards the site, and then has 1 C at 1.08 Å, while one other H atom moves 0.7 Å towards the site, and two C have formed a bond of 1.42 Å.", "At a charge of +1, DD-RSH-CAM leaves a force of 1.6 eV/Å, net of any in the perfect cell, on an atom, so that state might gain up to some tenths of an eV by relaxing.", "The remaining notes are on the crystal's structure and ground state.", "Its volume ends 7% smaller than in the measured structure from which it began. The calculation leaves out thermal and zero-point expansion."]}, "run_times": {"this_property": ["Our DFT code, r²SCAN DFPT permittivity and Born charges with their ground state (64 atoms, 12 k-points, further k-points of its own for the field's response): 56 s on 16 vCPUs (Intel Xeon).", "Our DFT code, RPA@r²SCAN dielectric matrix at one q-point with its ground state (64 atoms, 2 k-points, 2,953 empty bands, 100 eV screening cutoff): 9.4 min on 16 vCPUs (Intel Xeon).", "Our DFT code, DD-RSH-CAM single point (64 atoms, 8 k-points): 1.9 min on 32 vCPUs (Intel Xeon).", "Our DFT code, DD-RSH-CAM's screened stand-in single point with band energies (64 atoms, 8 k-points, bands at 2 k-points): 2.7 min on 32 vCPUs (Intel Xeon).", "Our DFT code, r²SCAN single point, 2 runs (64 atoms): 9 s (12 k-points) and 23 s (70 k-points) on 16 vCPUs (Intel Xeon).", "Our DFT code, r²SCAN single point with band energies, 4 runs (64 atoms): from 18 s (30 k-points, bands at 4 k-points) to 41 s (12 k-points, bands at 57 k-points) on 16 vCPUs (Intel Xeon), summing to 1.8 min.", "Our DFT code, HSE06 single point with band energies (64 atoms, 8 k-points, bands at 2 k-points): 2.0 min on 32 vCPUs (Intel Xeon).", "Our DFT code, r²SCAN DFPT Γ-point phonons, permittivity and Born charges with their ground state (64 atoms, 12 k-points, further k-points of its own for the field's response): 4.2 min on 16 vCPUs (Intel Xeon).", "pydefect, finite-size charge corrections, 17 runs: 2 to 6 s each on 4 vCPUs, summing to 61 s.", "Its runs, timed or not, include those on the perfect crystal, and the semilocal search for the defect's structures."]}}